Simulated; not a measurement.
{"film": "amorphous In–Ge oxide (In:Ge = 5:1)", "defect": "an oxygen vacancy", "series": "Oxygen vacancies in amorphous In–Ge oxide (In:Ge = 5:1), from site to site", "method": "Plane-wave PAW DFT in our DFT code, at the one k-point (¼, ¼, ¼) and at the film's own fixed lattice. r²SCAN found the structures, with the middle of a smooth cutoff at 330 eV in the searches and then at 540 eV. HSE06, DD-PBE0 and HISS are single points at those structures, at 510 eV. DD-PBE0 has 1/ε∞ = 0.26 of exact exchange, by the film's calculated ε∞, and HISS is a double range-separated hybrid. An even number of electrons was relaxed without spin, and then tested for a lower magnetic state in r²SCAN, but in the hybrids only at saddles with a narrow gap. \"HSE06, relaxed\" is no single point, but has each structure converged again in HSE06. At each charge DFT relaxed starting structures about the site, and for a full shell that stayed there a learned potential proposed more. The lowest form at the site was taken, which needn't be the lowest in the cell. Where hops were searched, it then settled, step by step, into any lower minimum that it reaches with its electrons kept, either over less than 0.2 eV or, if that minimum is no hop away, by a way no higher than its lowest hop. Values are for the settled form unless they say otherwise. A vacancy lies at that O site of the perfect film which is left over when all O are matched to those by the least movement, so it can move while trapped electrons stay on some of the same metals. An ionised one often settles at another site, and its main level then includes that move. Annealing, which wasn't done, would let an ionised one find lower sites and the glass close up further about it, and so raise its levels. Where no other start held two electrons, some moved metals or an O by 1 to 3 Å to make room for them, and how fast such a form arises is unknown. A formation energy has the Fermi level at the conduction edge, counts O from ½O₂ and H from ½H₂ at rest, and has Kumagai and Oba's correction for a charge's images. A level (q/q′) is the Fermi level at which those charges tie. Levels are counted from the same method's conduction edge in the perfect cell, with its atoms at rest, so a negative one is in the gap and a positive one in the band. That edge is at Γ, from a 2×2×2 mesh. Electrons that spread over more than a quarter of the atoms are the band's, and give no value. Atoms' shares and charges, lengths and harmonic wavenumbers are r²SCAN's. A free energy adds the ideal gas and three modes for each atom that comes or goes, and no other change in the film's vibrations or edges. To see whether the glass itself had relaxed, each full shell's form was undone, with any missing O put back in the best of up to 25 holes. A form one hop away wasn't, and may include such a gain. It's the end of one of the lowest few hops, and others may end lower. A metal counts as bonded to O and to H within 2.65 and 2.45 Å for In and 2.35 and 2.1 Å for Ge. A bond to O is broken or made if it passes that by 0.15 Å on both sides. Coordinates are in Å from the O, the vacant site, the H or the middle of two H.", "film's_making": "The film is modelled by 6 cubic and periodic cells of 155 atoms, with no surface and no hydrogen of their own. They're fully oxidised (In at +3, Ge at +4), so no cation dopes them, and they have no carriers. A learned potential cooled each from a melt, at 30 K/ps from 1,900 to 700 K, at no pressure. Its cations began mixed at random, and cells so small can't show whether they would separate. 1 more of this film's cells was dropped for beginning to crystallise. r²SCAN relaxed the cells to zero pressure, though a cube keeps a shear stress, mostly of 1 to 2 GPa, and aged them: it put a vacancy (neutral, and +2) or a proton at each O, or a hydride beside each metal atom, relaxed, undid that and relaxed again, and kept forms that were over 0.04 eV lower with no O–O or metal–metal bond. A wider search can still find lower ones. A sputtered or ALD film isn't made so, and its structure may differ.", "known_errors": "A random sample of defects was repeated, across some tens of amorphous oxides of In or Sn with various other cations. At the same structures, 34 r²SCAN levels differed in VASP by 0.03 eV, and 70 formation energies by 0.05 (root mean squares; 2 and 4% of the gap). From each method's conduction edge, 136 levels lay on average 0.53 eV higher in r²SCAN than in the RPA with G₀W₀'s edge, and 0.38 higher in HSE06 (20 and 14% of G₀W₀'s gap). DD-PBE0's and HISS's differed from the RPA's by 2 and 4% of it (root mean squares), though their gaps are 19 and 23% wider. None of those was a one-electron level, or that of a hydroxyl's own search. The following tests are of the same methods in amorphous In–Ga–Zn oxides, and not in this film. At 34 sites r²SCAN's search was repeated with twice the effort and another seed. Of their 60 forms, 49 kept their energy within 0.05 eV. Seven came out lower, by up to 0.4 eV (about 30% of r²SCAN's gap), and four higher, by up to 0.75. Forms in five compositions were relaxed again in cells eight times as large, in r²SCAN at the lower cutoff and with no new search. Some bare vacancies then gave their electrons to the band, and fell by 0.4 to 1.5 eV (30% of r²SCAN's gap or more), so the small cell can hold forms that a film wouldn't. They were all three neutral ones whose filled level lay within 0.3 eV of the conduction edge, three of 13 from there to 0.7, and seven of nine at +1 within 0.6, but none of 13 deeper forms. With electrons kept at the defect, 39 levels moved by 0.05 eV (root mean square; 4% of that gap), and 81 formation energies by 0.06, but 20 others, in which more than five atoms move over 0.5 Å, by 0.18 (15%). Where the ionised vacancy barely stays at its site, how far it settles depends on the search. ", "lab_check": "Nothing that this method gives for defects in this film has been checked against measurements. Against six measured amorphous oxides with Sn or Mg, HSE06's gaps were on average 31% too narrow, and HISS's and DD-PBE0's 12 and 15% off (root mean squares). What follows is of the same method in oxides of In, Ga and Zn alone. We found no measured thermodynamic level or formation energy of this defect in an amorphous film, so those and their trends with composition are unchecked. In crystalline ZnO, each method makes the vacancy deep, with no stable +1 charge, as is observed. Its filled level's depth there was 32% (1.0 eV) less than its absorption peak's energy in HSE06, which misses our bar of 0.8 eV, and 9 to 11% less in DD-PBE0 and HISS. With no bar set, 53 neutral vacancies' filled levels in amorphous InGaZnO₄ were compared with the mean optical depths of states in two sorts of transistor, which were put down to vacancies only by comparison with DFT. On average HSE06's were 17 and 31% too shallow, DD-PBE0's 36 and 13% too deep, and HISS's within 15%. HSE06's gap of amorphous InGaZnO₄ is 21% under measured ones, and DD-PBE0's and HISS's are 8 to 9% over.", "cell": {"atoms": "In50 Ge10 O95", "side_Å": 12.72, "film's_density_g/cm³": 6.45}, "site": "cell 2, site 125 (In4), an O that was chosen at random, apart from its cell's others", "that_O_in_the_perfect_film": {"its_metals_(and_how_many_O_each_has)": "In at 2.12 Å (6 O), In at 2.15 Å (6 O), In at 2.21 Å (6 O), In at 2.36 Å (6 O)", "Bader_charge_e": -1.3, "electron's_potential_energy_over_the_mean_at_O_eV": 0.17, "atoms_within_3.5_Å_xyz": "O 0.00 0.00 0.00; In 0.21 1.64 -1.32; In 0.38 -0.14 2.11; In 1.05 -1.64 -1.04; In -2.36 0.03 0.17; O -1.67 -1.08 1.76; O 0.93 -0.05 -2.65; O -1.94 1.20 -1.68; O -0.38 -2.99 -0.29; O 2.08 2.22 -0.71; O -2.30 2.01 1.09; O 2.50 0.50 2.02; O 3.04 -0.65 -1.01; O 0.17 1.85 2.76; O 1.04 -2.14 2.34"}, "cell's_gap_eV": {"r²SCAN": 1.2, "HSE06": 2.17, "DD-PBE0": 2.95, "HISS": 3.1, "HSE06, relaxed": 2.23}, "calculated_static_permittivity_in_the_correction": 15.0, "charges": [{"charge": "+2", "starting_structures": "29, of which 6 went to another place or bonding", "film's_change": {"furthest_move": "Ge by 1.51 Å", "move_over_0.5_Å": "1 Ge, 7 O and 3 In", "bonds_broken": "7 In–O and 1 Ge–O", "bonds_made": "8 In–O and 2 Ge–O"}, "atoms_within_3.5_Å_xyz": "In 0.58 -0.25 2.22; In 0.02 1.71 -1.56; O -1.50 -0.78 1.59; In 1.07 -1.91 -0.94; O 0.60 -0.22 -2.33; O 1.07 -1.92 1.22; In -2.69 0.14 0.21; O 1.64 2.21 -0.48; O -2.05 1.09 -1.65; O 2.91 -0.71 -0.93; O 2.55 0.52 1.99; O 0.17 1.74 2.79; O -2.39 2.19 0.92; O -0.38 -3.34 -0.54", "formation_energy_eV": {"r²SCAN": 2.6, "HSE06": 2.74, "DD-PBE0": 3.46, "HISS": 4.0, "HSE06, relaxed": 2.78}, "of_which_the_images'_correction_in_r²SCAN_eV": 0.26, "a_lower_form_one_hop_away": {"hop": "the vacancy moves", "barrier_in_r²SCAN_eV": 0.69, "formation_energy_eV": {"r²SCAN": 1.54, "HSE06": 1.65, "DD-PBE0": 2.35, "HISS": 2.71, "HSE06, relaxed": 1.69}}}, {"charge": "+1", "starting_structures": "3, of which 3 gave electrons to the conduction band", "no_form": "r²SCAN found none here, and the hybrids weren't tried."}, {"charge": "0", "starting_structures": "35, of which 30 gave electrons to the conduction band", "no_form": "Its form gave its electrons to the conduction band at the full cutoff."}], "level_(+2/0)_from_the_conduction_edge_eV": "None is given: in r²SCAN the lowest form that held further electrons lost them when relaxed further, so there it's probably a shallow donor.", "notes": ["At charge +2, the film doesn't go back once the defect is undone, but in r²SCAN stays 0.53 eV over where it began."], "note_on_the_runs": "A run of rough relaxations has up to four, with the time of all and the steps of the longest.", "run_times": ["rough r²SCAN relaxations of a search, in our DFT code, 36 runs (154 to 155 atoms): 69 to 1,698 s each on 4 vCPUs (AMD EPYC, Intel Xeon).", "relaxations with a learned potential, and not DFT, 2 runs (154 atoms): 6 to 11 s each on one shared H100.", "r²SCAN relaxation and single point, in our DFT code, 4 runs (154 to 155 atoms): 165 to 273 s each on 8 vCPUs (AMD EPYC, Intel Xeon).", "single points in HSE06, DD-PBE0, HISS, with the search for lower states, in our DFT code, 3 runs (154 to 155 atoms): 42 to 60 s each on one H100.", "HSE06 relaxation and single point, in our DFT code, 3 runs (154 to 155 atoms): 22 to 26 s each on one H100.", "the molecule O₂ in each method, in our DFT code (2 atoms): 46 s on one H200.", "r²SCAN force constants by finite differences, in our DFT code (155 atoms): 155 s on 8 vCPUs (AMD EPYC).", "single points in r²SCAN, HSE06, DD-PBE0, HISS, with the search for lower states, in our DFT code (155 atoms): 118 s on one H100.", "single points in HSE06, with the search for lower states, in our DFT code (155 atoms): 48 s on one H100."]}